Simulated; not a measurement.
{"formula": "CdHPO3", "space_group": "R-3", "property": "Bader charges", "method": {"name": "r²SCAN, with Bader's analysis of the density", "program": "our DFT code", "known_error": "In our tests on over 100 crystals, our DFT code's and VASP's mean charges of an element differed by 0.01 e in the median, and by about 0.3 e at most, in perchlorates, where our DFT code's match a calculation with all the electrons."}, "notes": ["A Bader charge is not an oxidation state: in a salt it's usually smaller, and in an alloy it also counts how the atoms share the space.", "Our own script averages the atoms' charges, and gives any maximum of the density on a bond between two like atoms of a non-metal or metalloid to those atoms.", "The remaining notes are on the crystal's structure and ground state.", "The gap in r²SCAN is typically 20 to 30% too narrow, by our tests."], "values": {"mean_charges_e": {"Cd": 1.44, "H": -0.59, "P": 3.67, "O": -1.5}, "mean_basin_volumes_Å3": {"Cd": 14.7, "H": 9.5, "P": 3.7, "O": 15.4}}, "structure": {"cell": {"a": 13.575, "c": 8.393}, "sites": [["Cd", "18f", 0.0488, 0.271, 0.0937], ["H", "18f", 0.022, 0.9092, 0.3839], ["P", "18f", 0.0218, 0.1876, 0.7133], ["O", "18f", 0.0123, 0.732, 0.3636], ["O", "18f", 0.0322, 0.8527, 0.1221], ["O", "18f", 0.0888, 0.8488, 0.7203]], "relaxed_in": "r²SCAN", "starting_structure": "a measured one from the Crystallography Open Database"}, "ground_state": {"method": "r²SCAN", "program": "our DFT code", "energy_above_hull_meV_per_atom": 0, "magnetic_order": "none"}, "run_times": {"this_property": ["Our DFT code, r²SCAN single point with Bader charges (36 atoms, 5×5×5 k-mesh): 21 s on 16 vCPUs (AMD EPYC)."]}}